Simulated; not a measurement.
{"formula": "C16H18", "space_group": "P2_1/c", "property": "effective masses", "method": {"name": "r²SCAN+rVV10 without spin–orbit coupling or phonons, as the bare bands' conductivity masses, averaged over each edge's carriers at 300 K", "program": "The DFT code and BoltzTraP2 26.3.1"}, "notes": ["A carrier's mass is the harmonic mean over directions.", "The distance to the next band is the least at one k-point, among the states within 0.1 eV of the edge.", "Coordinates of k are in the reciprocal axes of the conventional cell.", "The remaining notes are on the crystal's structure and ground state.", "In a crystal of molecules, the gap in r²SCAN+rVV10 was typically 35 to 45% narrower than by G₀W₀ in our tests."], "caution": "Some of these results are doubtful; see the notes after them.", "values": {"electron_mass_mₑ": 1.6, "electron_masses_by_direction_mₑ": {"at 16° from a": 1.1, "at 16° from the normal to the ab plane": 1.9, "along b": 2.4}, "electron_density_of_states_mass_mₑ": 1.6, "effective_density_of_conduction_states_at_300_K_per_cm3": 5e+19, "conduction_bottom_at": "zone-boundary point k = (0.5, 0, 0)", "distance_to_the_next_conduction_band_eV": 0.07, "hole_mass_mₑ": 5.5, "hole_masses_by_direction_mₑ": {"at 16° from a": 2.6, "at 16° from the normal to the ab plane": 8.3, "along b": 22}, "hole_density_of_states_mass_mₑ": 5.4, "effective_density_of_valence_states_at_300_K_per_cm3": 3.2e+20, "valence_top_at": "zone-boundary point k = (0.5, 0, 0)", "distance_to_the_next_valence_band_eV": 0.0}, "structure": {"cell": {"a": 5.556, "b": 8.461, "c": 12.261, "beta": 92.48}, "sites": [["C", "4e", 0.0227, 0.1368, 0.1281], ["C", "4e", 0.0709, 0.5053, 0.4485], ["C", "4e", 0.0936, 0.5801, 0.1788], ["C", "4e", 0.1352, 0.6614, 0.277], ["C", "4e", 0.248, 0.5972, 0.0932], ["C", "4e", 0.3351, 0.7612, 0.2864], ["C", "4e", 0.4451, 0.6984, 0.1035], ["C", "4e", 0.4875, 0.7191, 0.7005], ["H", "4e", 0.0328, 0.2468, 0.0813], ["H", "4e", 0.061, 0.0021, 0.3293], ["H", "4e", 0.0598, 0.1079, 0.9051], ["H", "4e", 0.2061, 0.1076, 0.1575], ["H", "4e", 0.2137, 0.5314, 0.018], ["H", "4e", 0.2618, 0.5262, 0.4705], ["H", "4e", 0.3726, 0.6752, 0.8621], ["H", "4e", 0.3603, 0.1395, 0.7899], ["H", "4e", 0.4353, 0.214, 0.4633]], "relaxed_in": "r²SCAN+rVV10", "starting_structure": "a measured one from the Crystallography Open Database"}, "ground_state": {"method": "r²SCAN+rVV10", "program": "dft", "energy_above_hull_meV_per_atom": 107, "magnetic_order": "none"}, "notes_on_the_results": {"notes": ["The remaining notes are on the crystal's structure and ground state.", "Its volume ends 10% smaller than in the measured structure from which it began. The calculation leaves out thermal and zero-point expansion."], "on_the_method": {"known_error": "We have no test on crystals of molecules or on bands as narrow as its holes', whose masses depend strongly on the functional, and whose real carriers often hop as small polarons."}}, "run_times": {"this_property": ["r²SCAN+rVV10 single point with band energies, 6 runs (68 atoms, 16 k-points): from 18 s (bands at 33 k-points) to 54 s (bands at 201 k-points) on 16 vCPUs, summing to 3.5 min.", "BoltzTraP2, band interpolation and Boltzmann transport (68 atoms, 10 bands, 402 irreducible k-points): 19 s on 4 vCPUs (AMD EPYC).", "Together these used 56 vCPU-minutes."]}}